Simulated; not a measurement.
{"formula": "CsSrHF2", "space_group": "P4/mmm", "property": "effective masses", "method": {"name": "r²SCAN without spin–orbit coupling or phonons, as the bare bands' conductivity masses, averaged over each edge's carriers at 300 K", "program": "The DFT code and BoltzTraP2 26.3.1", "known_error": "In our tests against HSE06 with spin–orbit coupling, r²SCAN's mean masses were 8% off for the electrons of 12 semiconductors and 13% off for the holes of nine, which were mostly too light."}, "notes": ["A carrier's mass is the harmonic mean over directions.", "The distance to the next band is the least at one k-point, among the states within 0.1 eV of the edge.", "The remaining notes are on the crystal's structure and ground state.", "The gap in r²SCAN is typically 20 to 30% too narrow, by our tests."], "structure": {"cell": {"a": 4.772, "c": 4.808}, "sites": [["Cs", "1a", 0, 0, 0], ["Sr", "1d", 0.5, 0.5, 0.5], ["H", "1c", 0.5, 0.5, 0], ["F", "2e", 0, 0.5, 0.5]], "relaxed_in": "r²SCAN", "starting_structure": "a calculated one from the Alexandria database"}, "values": {"electron_mass_mₑ": 0.7, "electron_masses_by_direction_mₑ": {"in the ab plane": 0.5, "along c": 4.4}, "electron_density_of_states_mass_mₑ": 1.5, "effective_density_of_conduction_states_at_300_K_per_cm3": 4.7e+19, "conduction_bottom_at": "X", "distance_to_the_next_conduction_band_eV": 0.55, "hole_mass_mₑ": 0.9, "hole_masses_by_direction_mₑ": {"in the ab plane": 1.6, "along c": 0.48}, "hole_density_of_states_mass_mₑ": 1.6, "effective_density_of_valence_states_at_300_K_per_cm3": 5.2e+19, "valence_top_at": "R", "distance_to_the_next_valence_band_eV": "over 3"}, "ground_state": {"method": "r²SCAN", "program": "dft", "energy_above_hull_meV_per_atom": 40, "magnetic_order": "none"}, "notes_on_the_results": {"notes": ["Holes, whose edge lies at R: 1.63 mₑ in the ab plane and 0.48 along c, with a harmonic mean of 0.90. Their density-of-states mass, with all bands and valleys, is 1.62 mₑ. At the edge's own wavevector, the next band lies 3.28 eV lower. Among the states within 0.1 eV of the edge, that vertical distance falls to about 3.17 eV."]}, "run_times": {"this_property": ["r²SCAN single point with band energies, 6 runs (5 atoms, 5×5×5 k-mesh): from 5 s (bands at 58 k-points) to 12 s (bands at 320 k-points) on 4 vCPUs, summing to 50 s.", "BoltzTraP2, band interpolation and Boltzmann transport (5 atoms, 3 bands, 660 irreducible k-points): 28 s on 4 vCPUs (AMD EPYC).", "Together these used 5.2 vCPU-minutes."]}}